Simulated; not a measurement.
{"formula": "Na2PdS2", "space_group": "Cmc2_1", "property": "phonon spectrum", "method": {"name": "harmonic phonons by finite displacements in r²SCAN", "program": "The DFT code for the forces and phonopy 4.13 for the interpolation, with our own scripts for the force constants and sums", "known_error": "In our tests of r²SCAN on insulators without moments, the highest optical frequency at Γ, without any longitudinal shift, was typically 1.3% from the measured one (91 crystals) and the entropy at 298 K 1.2% (62), with nine in ten within about 6 and 4%, but one soft polar mode was 30% too low."}, "notes": ["The force constants are from frozen waves at 6 distinct wavevectors, on a superlattice that is at least 7 Å across.", "The LO–TO splitting is from Born charges and ε∞ found by perturbation theory with r²SCAN.", "The optical frequencies at Γ are without the shift of the longitudinal modes.", "On a superlattice under 10 Å across the displacements may be off by 5% or more, since it has few of the long waves on which they rest.", "The sums over the modes are given whether or not the crystal survives to each temperature, and leave out anharmonicity and thermal expansion.", "An instability between the calculated wavevectors could be missed, as could a weak one to a uniform strain.", "The Debye temperature is that of a Debye spectrum with the same mean frequency, and can lie far from the usual one, which rests on the sound waves.", "The dispersion's lines are in the reciprocal axes of the conventional cell, and run from Γ up to the wave that doubles the primitive cell. A point with * is interpolated, which is least sure for the lowest branches, and can make a real mode imaginary. At ζ = 0 the longitudinal modes have their shift for that direction. On a superlattice under 10 Å across, a low mode with * can be off by half or more, as one was in our test of HfVGe.", "Wavevectors q are in the reciprocal axes of the conventional cell. After ≡ comes the shortest equivalent one.", "The remaining notes are on the crystal's structure and ground state.", "The gap in r²SCAN is typically 20 to 30% too narrow, by our tests."], "structure": {"cell": {"a": 3.552, "b": 10.323, "c": 10.87}, "sites": [["Na", "4a", 0, 0.068, 0], ["Na", "4a", 0, 0.3268, 0.2103], ["Pd", "4a", 0, 0.366, 0.8742], ["S", "4a", 0, 0.046, 0.2574], ["S", "4a", 0, 0.2202, 0.4932]], "relaxed_in": "r²SCAN", "starting_structure": "a calculated one from the Materials Project"}, "values": {"has_imaginary_modes": false, "highest_frequency_cm-1": 348, "optical_frequencies_at_gamma_cm-1": [35, 59, 81, 92, 105, 110, 111, 122, 127, 127, 135, 158, 169, 169, 172, 192, 203, 220, 223, 280, 280, 309, 310, 310, 317, 330, 330], "highest_longitudinal_frequency_at_gamma_cm-1": 348, "frequencies_at_zone_boundary_cm-1": {"q = (0, 0, 1/2)": [24, 24, 37, 37, 56, 56, 104, 104, 108, 108, 127, 127, 144, 144, 166, 166, 171, 171, 196, 196, 228, 228, 280, 280, 309, 309, 317, 317, 332, 332], "q = (1, 0, 0) ≡ (0, 1, 0)": [42, 53, 59, 62, 82, 90, 104, 104, 104, 113, 118, 119, 120, 121, 149, 164, 181, 187, 206, 213, 226, 234, 277, 282, 308, 312, 314, 315, 329, 329], "q = (1, 0, 1/2) ≡ (0, 1, 1/2)": [54, 54, 56, 56, 88, 88, 96, 96, 104, 104, 120, 120, 132, 132, 154, 154, 184, 184, 210, 210, 227, 227, 279, 279, 311, 311, 314, 314, 329, 329], "q = (1/2, 1/2, 0)": [102, 106, 106, 108, 108, 113, 124, 124, 140, 142, 146, 148, 161, 166, 173, 178, 187, 188, 193, 196, 202, 206, 265, 265, 292, 300, 312, 314, 325, 325], "q = (1/2, 1/2, 1/2)": [103, 103, 107, 107, 110, 110, 127, 127, 140, 140, 148, 148, 160, 160, 176, 176, 184, 184, 199, 199, 204, 204, 265, 265, 296, 296, 313, 313, 324, 324]}, "dispersion_cm-1": {"(ζ, 0, 0)": {"ζ = 0": [0, 0, 0, 35, 59, 81, 92, 105, 110, 115, 122, 127, 135, 140, 158, 169, 169, 172, 192, 203, 220, 223, 280, 281, 310, 310, 317, 330, 330, 348], "ζ = 1/2*": [100, 103, 107, 108, 110, 113, 123, 132, 140, 140, 142, 148, 163, 169, 172, 176, 187, 188, 191, 198, 203, 206, 265, 265, 292, 300, 312, 314, 324, 325], "ζ = 1": [42, 53, 59, 62, 82, 90, 104, 104, 104, 113, 118, 119, 120, 121, 149, 164, 181, 187, 206, 213, 226, 234, 277, 282, 308, 312, 314, 315, 329, 329]}, "(0, ζ, 0)": {"ζ = 0": [0, 0, 0, 35, 59, 81, 92, 105, 110, 111, 122, 127, 127, 140, 158, 169, 171, 176, 192, 206, 223, 258, 280, 280, 309, 310, 310, 321, 330, 332], "ζ = 1/2*": [33, 35, 48, 58, 62, 69, 105, 105, 109, 109, 120, 123, 124, 136, 155, 163, 178, 188, 192, 204, 224, 251, 278, 282, 308, 311, 312, 318, 330, 331], "ζ = 1": [42, 53, 59, 62, 82, 90, 104, 104, 104, 113, 118, 119, 120, 121, 149, 164, 181, 187, 206, 213, 226, 234, 277, 282, 308, 312, 314, 315, 329, 329]}, "(0, 0, ζ)": {"ζ = 0": [0, 0, 0, 35, 59, 81, 95, 105, 110, 111, 127, 127, 135, 150, 163, 169, 170, 172, 193, 203, 220, 232, 280, 280, 309, 310, 317, 317, 330, 334], "ζ = 1/4*": [13, 19, 29, 32, 53, 74, 99, 106, 108, 110, 127, 127, 138, 148, 166, 167, 169, 173, 194, 200, 223, 231, 280, 280, 309, 310, 317, 317, 330, 334], "ζ = 1/2": [24, 24, 37, 37, 56, 56, 104, 104, 108, 108, 127, 127, 144, 144, 166, 166, 171, 171, 196, 196, 228, 228, 280, 280, 309, 309, 317, 317, 332, 332]}}, "density_of_states": {"bin_width_cm-1": 20, "percent_of_modes": [0, 1, 3, 4, 6, 11, 11, 11, 10, 9, 6, 1, 0, 4, 5, 10, 7, 0]}, "mean_frequency_cm-1": 184, "mean_frequency_by_element_cm-1": {"Na": 150, "Pd": 153, "S": 234}, "debye_temperature_of_the_mean_frequency_K": 353, "widest_gap_cm-1": 0, "zero_point_energy_meV_per_atom": 34.2, "vibrational_free_energy_meV_per_atom": {"50 K": 34, "100 K": 30, "200 K": 13, "298 K": -15, "600 K": -143, "1000 K": -372}, "vibrational_entropy_J_per_K_mol_atoms": {"50 K": 2.9, "100 K": 10.1, "200 K": 22.8, "298 K": 31.7, "600 K": 48.4, "1000 K": 61.0}, "isochoric_heat_capacity_J_per_K_mol_atoms": {"50 K": 6.4, "100 K": 14.7, "200 K": 21.2, "298 K": 23.1, "600 K": 24.5, "1000 K": 24.8}, "isochoric_specific_heat_at_298_K_J_per_g_K": 0.534, "mean_on_site_force_constant_N_per_m": {"Na": 33, "Pd": 196, "S": 118}, "rms_displacement_along_one_axis_at_298_K_Å": {"Na": 0.142, "Pd": 0.092, "S": 0.107}, "rms_displacement_along_one_axis_at_0_K_Å": {"Na": 0.073, "Pd": 0.038, "S": 0.054}, "rms_displacement_by_axis_at_298_K_Å": {"Na": {"a": 0.141, "b": 0.133, "c": 0.151}, "Pd": {"a": 0.079, "b": 0.099, "c": 0.098}, "S": {"a": 0.092, "b": 0.118, "c": 0.108}}}, "ground_state": {"method": "r²SCAN", "program": "dft", "energy_above_hull_meV_per_atom": 0, "magnetic_order": "none"}, "notes_on_the_results": {"notes": ["The zone's boundary is listed only where a wave doubles the cell. The softest mode there has 51% of its kinetic energy on Pd, 30% on S and 19% on Na, and moves the atoms mostly along a.", "The spectrum has no gap wider than 6 cm⁻¹.", "The remaining notes are on the crystal's structure and ground state.", "An estimate puts this formula's other structure higher. It rests on a stored DFT result in the DFT code's r²SCAN+rVV10, shifted by a fit to the scale of the DFT code's r²SCAN. Only the shift depends on a structure that a learned potential relaxed."]}, "run_times": {"this_property": ["r²SCAN single point (10 atoms, 192 k-points): 25 s on 4 vCPUs (AMD EPYC).", "r²SCAN single point, 80 runs: from 8 s (10 atoms, 192 k-points) to 24 s (20 atoms, 96 k-points) on 16 vCPUs, summing to 22 min.", "r²SCAN DFPT permittivity and Born charges with their ground state (10 atoms, 80 k-points, further k-points of its own for the field's response): 28 s on 16 vCPUs (AMD EPYC).", "phonopy, phonon spectrum and thermal properties from given force constants (10 atoms): 2 s on 4 vCPUs (AMD EPYC).", "phonopy, phonon density of states from given force constants (10 atoms): 2 s on 4 vCPUs (AMD EPYC).", "phonopy, phonon dispersion from given force constants (10 atoms): 1 s on 4 vCPUs (AMD EPYC).", "Together these used 6.0 vCPU-hours."]}}